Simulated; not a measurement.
{"formula": "Fe5Si3O12", "space_group": "Cc", "property": "orbital make-up of the electronic states", "method": {"name": "r²SCAN+U (U = 2.5 eV on Fe), with Löwdin's projections of the states", "program": "our DFT code", "known_error": "In our tests on eleven compounds of Cr to Ni, VASP's U, which acts on other orbitals than our DFT code's, gave the d states 1 to 9 points more of the valence edge, in one made the lowest empty state another band's, and moved the d states' centre up by up to 0.4 eV and the anion's p down by up to 0.6 in the five where those were compared, while another choice of orbitals often changes a share by 10 to 60% of itself."}, "notes": ["Our DFT code projects the states on free atoms' orbitals, made orthogonal by Löwdin's method, and our own script averages over energy, so counts and shares are approximate.", "A shell's centre is the mean energy of the middle 80% of its filled states, over all its element's atoms, and its marks are the means around their 10% and 90% points. Its count includes its share of the bonds, so a formally empty shell has one too.", "What a shell has below the lowest energy that is counted, as in the 2s bands of N, O and F, is left out, so its count can be short.", "Energies are from the valence-band top, and states are counted down to −12 eV. A shell may have gaps between its marks, so its centre is a mean and needn't be a level. Weight in a distant band can pull a mark far out, and the centre too.", "The U lowers the filled states of the shell that it acts on and raises the empty ones, so these figures depend on its size.", "The shares of the highest filled and the lowest empty state are means over any states that are degenerate with them. Those within 0.3 eV can differ, since a flatter band nearby can outweigh that state.", "The rest of the states lies in shells that aren't named, such as most elements' outer s, or in no orbital, as between the atoms. Most metals' empty p shells aren't projected on, so their neighbours' counts and shares take in part of that weight.", "The remaining notes are on the crystal's structure and ground state.", "The crystal's structure is within 0.1 Å of space group R-3c.", "In our tests on oxides, the gap in r²SCAN with a U missed measured ones by 0.5 eV on average, and was about as often too wide as too narrow.", "r²SCAN+U can choose the wrong magnetic order, or give one to a crystal that really has none.", "With a U, an order of the d orbitals can distort a crystal far more than it really does."], "caution": "The crystal's structure or ground state is in some doubt; see the notes after the results.", "structure": {"cell": {"a": 11.749, "b": 16.626, "c": 10.156, "beta": 125.18}, "sites": [["Fe", "4a", 0, 0.0005, 0], ["Fe", "4a", 0, 0.1262, 0.7489], ["Fe", "4a", 0.0018, 0.3731, 0.253], ["Fe", "4a", 0.0626, 0.314, 0.6226], ["Fe", "4a", 0.19, 0.0632, 0.3768], ["Fe", "4a", 0.2509, 0.2501, 0.9999], ["Fe", "4a", 0.2519, 0.2495, 0.5013], ["Fe", "4a", 0.3112, 0.437, 0.6244], ["Fe", "4a", 0.4421, 0.1868, 0.3762], ["Fe", "4a", 0.4998, 0.0007, 0.5002], ["Si", "4a", 0.0613, 0.1877, 0.1251], ["Si", "4a", 0.1888, 0.4367, 0.8766], ["Si", "4a", 0.2495, 0.3759, 0.2489], ["Si", "4a", 0.2506, 0.1236, 0.7497], ["Si", "4a", 0.311, 0.0633, 0.1244], ["Si", "4a", 0.4402, 0.3133, 0.8775], ["O", "4a", 0.0016, 0.0976, 0.1177], ["O", "4a", 0.0506, 0.2588, 0.4158], ["O", "4a", 0.0838, 0.208, 0.9837], ["O", "4a", 0.0867, 0.3939, 0.1019], ["O", "4a", 0.1164, 0.4915, 0.4148], ["O", "4a", 0.1355, 0.3458, 0.8781], ["O", "4a", 0.1446, 0.0493, 0.7131], ["O", "4a", 0.1463, 0.0482, 0.9808], ["O", "4a", 0.1472, 0.4382, 0.6924], ["O", "4a", 0.1805, 0.1963, 0.7892], ["O", "4a", 0.2061, 0.1878, 0.3068], ["O", "4a", 0.2308, 0.3542, 0.3928], ["O", "4a", 0.2675, 0.1443, 0.6042], ["O", "4a", 0.2967, 0.3124, 0.6946], ["O", "4a", 0.322, 0.304, 0.211], ["O", "4a", 0.3504, 0.0613, 0.3074], ["O", "4a", 0.3535, 0.4528, 0.0191], ["O", "4a", 0.3544, 0.4509, 0.2865], ["O", "4a", 0.3653, 0.154, 0.1231], ["O", "4a", 0.3843, 0.0084, 0.5872], ["O", "4a", 0.4139, 0.1048, 0.8947], ["O", "4a", 0.417, 0.2945, 0.0187], ["O", "4a", 0.4536, 0.2399, 0.5934], ["O", "4a", 0.4985, 0.4035, 0.8822]], "relaxed_in": "r²SCAN+U (U = 2.5 eV on Fe)", "starting_structure": "a calculated one from the Materials Project"}, "values": {"filled_shells": {"Fe 3d": {"electrons_per_atom": 5.9, "centre_eV": -4.57, "lower_mark_eV": -7.9, "upper_mark_eV": -0.9}, "Si 3p": {"electrons_per_atom": 0.9, "centre_eV": -5.63, "lower_mark_eV": -7.5, "upper_mark_eV": -3.0}, "O 2p": {"electrons_per_atom": 5.2, "centre_eV": -4.12, "lower_mark_eV": -7.2, "upper_mark_eV": -1.7}}, "shares_within_0.3_eV_of_the_valence_band_top_percent": {"Fe 3d": 93, "O 2p": 6, "the rest": 1}, "shares_within_0.3_eV_of_the_conduction_band_bottom_percent": {"Fe 3d": 92, "O 2p": 6, "the rest": 1}, "shares_of_the_highest_filled_state_percent": {"Fe 3d": 94, "O 2p": 5, "the rest": 1}, "shares_of_the_lowest_empty_state_percent": {"Fe 3d": 95, "O 2p": 2, "the rest": 2}, "other_spins_edge_below_the_valence_band_top_eV": 0.05, "other_spins_edge_above_the_conduction_band_bottom_eV": 0.05, "top_and_bottom_have_opposite_spins": false}, "ground_state": {"method": "r²SCAN+U", "program": "our DFT code", "energy_above_hull_meV_per_atom": 42, "magnetic_order": "ferrimagnetic"}, "notes_on_the_results": {"notes": ["The remaining notes are on the crystal's structure and ground state.", "The crystal's relaxation began in space group Ia-3d with 80 atoms in the primitive cell, and didn't keep that symmetry.", "The electrons with a U may settle in several states, and this is the lowest that a search found in this cell."]}, "run_times": {"this_property": ["Our DFT code, r²SCAN+U single point with density of states (80 atoms, 3×3×3 k-mesh, 7×7×7 k-mesh for the density of states, spin-polarised): 61 min on 16 vCPUs (AMD EPYC)."]}}